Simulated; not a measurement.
{"material": "amorphous Si₉₅B₅ oxide", "nominal_atomic_percent": {"B": 1.68, "O": 66.39, "Si": 31.93}, "how_its_cells_were_made": "The learned potential PET-MAD-S 1.6 cooled 6 melts of about 101 atoms (starting temperature 4400 to 4500 K) at 97 to 120 K/ps, with its pressure corrected to DFT's, to 45% of their starting temperature, and then to 300 K in a few ps. VASP, in r²SCAN+rVV10 without spin, then relaxed each glass's atoms and volume at 0 K. Springs kept the hot anions from pairing. So fast a quench leaves more disorder than a real glass has, and the composition may really crystallise or unmix.", "cell": "Number 1 of 6. One cell's values scatter about the glass's.", "atoms_in_the_cell": {"B": 2, "O": 67, "Si": 32}, "structure": {"method": "A learned potential's quench, last relaxed in r²SCAN+rVV10 by our DFT code.", "cubic_cell_side_angstrom": 11.565, "positions_angstrom": {"B": [[1.86, 9.11, 2.37], [7.14, 6.4, 5.53]], "O": [[3.8, 6.8, 10.36], [3.25, 0.87, 0.86], [4.82, 8.77, 9.03], [4.24, 5.29, 5.3], [9.74, 4.83, 2.53], [10.69, 7.46, 9.61], [3.55, 10.25, 10.93], [10.11, 0.5, 11.3], [4.69, 1.74, 6.0], [10.04, 7.36, 3.08], [10.6, 6.4, 0.51], [2.12, 5.86, 0.5], [1.32, 11.13, 6.49], [8.06, 0.87, 9.58], [2.32, 7.86, 2.16], [10.62, 6.38, 5.59], [3.27, 10.77, 8.37], [5.94, 0.21, 4.25], [10.31, 11.36, 5.78], [10.92, 9.9, 10.08], [11.0, 3.99, 4.85], [10.75, 9.83, 1.02], [4.79, 7.45, 3.89], [3.04, 5.55, 3.01], [5.72, 2.78, 3.88], [5.79, 1.91, 8.49], [1.65, 2.41, 2.34], [8.29, 7.21, 11.3], [9.98, 8.78, 5.35], [6.9, 5.07, 5.7], [11.49, 4.85, 7.49], [2.41, 5.13, 7.08], [6.26, 7.32, 6.05], [4.22, 3.12, 1.77], [6.86, 4.67, 11.08], [10.59, 2.4, 2.86], [10.49, 2.12, 9.35], [1.36, 3.11, 8.71], [1.15, 11.2, 11.4], [2.55, 10.14, 1.81], [9.81, 10.46, 3.39], [11.47, 1.8, 6.95], [6.92, 3.24, 1.63], [1.54, 5.62, 9.51], [8.72, 2.75, 11.26], [8.19, 6.84, 4.8], [1.05, 9.28, 8.36], [3.63, 1.23, 3.51], [0.22, 0.21, 2.25], [5.62, 11.21, 9.72], [7.89, 10.25, 5.14], [9.15, 4.34, 6.65], [1.42, 8.01, 10.6], [9.0, 5.51, 9.83], [1.0, 0.46, 8.88], [8.51, 3.38, 4.29], [6.21, 2.02, 11.01], [0.54, 5.89, 2.57], [6.46, 0.03, 6.82], [4.58, 6.15, 7.98], [3.6, 7.61, 6.19], [5.26, 9.63, 5.47], [0.71, 9.33, 3.1], [6.4, 6.75, 9.6], [7.2, 2.54, 6.4], [0.7, 1.21, 4.56], [5.58, 5.15, 2.92]], "Si": [[2.63, 11.0, 0.45], [1.67, 10.78, 8.04], [4.33, 10.25, 9.5], [11.14, 10.83, 11.36], [9.48, 10.25, 4.95], [0.26, 8.64, 9.63], [0.17, 0.57, 5.92], [0.3, 1.89, 8.51], [3.18, 1.92, 2.09], [0.41, 1.6, 3.02], [5.62, 3.59, 2.5], [9.76, 6.7, 10.71], [2.22, 6.58, 10.63], [9.72, 7.34, 4.68], [6.02, 1.59, 6.94], [6.42, 1.06, 9.72], [10.6, 4.87, 6.17], [7.53, 6.0, 10.44], [1.34, 4.67, 8.22], [7.91, 3.81, 5.74], [11.14, 10.32, 2.5], [4.41, 5.87, 3.78], [3.68, 6.02, 6.65], [6.41, 10.77, 5.42], [10.58, 6.15, 2.12], [4.94, 1.47, 4.41], [4.89, 7.15, 9.22], [4.97, 8.06, 5.4], [9.34, 1.55, 10.34], [1.99, 6.29, 2.05], [7.2, 3.17, 0.04], [9.96, 3.66, 3.63]]}}, "density": {"method": "The volume that VASP's r²SCAN+rVV10 gave after the learned potential's quench.", "known_error": "It was 4% from the measured density (root mean square) in 45 oxide glasses and dense films.", "g_per_cm3": 2.14}, "thermal_conductivity": {"method": "Calculated by the harmonic theory of Allen and Feldman, in r²SCAN+rVV10 without spin, by our plane-wave PAW DFT code. That relaxed the cell's atoms again at its volume, to 0.003 eV/Å, and found its force constants by perturbation theory, at 500 eV and Γ. They were interpolated to 4×4×4 wavevectors, with the long-ranged forces of the Born charges. A mode's diffusivity sums its couplings to the others by the heat flux, and we gave that sum's delta function a Gaussian's standard deviation of 1.5 meV, which is four spacings of the lower half of the modes. The modes have Bose–Einstein statistics, and the structure is frozen at every temperature. Anharmonicity, the long free paths of sound waves, any electrons' heat and a film's interfaces are left out.", "known_error": "It usually reads low, and it failed its check on films. For about 55 bulk oxide glasses at room temperature, it gave a median 0.8 of the measured value, and 0.65 to 1.1 for eight in ten. About a quarter of those were measured as diffusivities, which we multiplied by our own heat capacities. For 19 oxide and nitride films the median was 0.8 too, but that range was 0.5 to 1.6, and it predicted the changes between one laboratory's films no better than assuming none. In–Zn and In–Ga–Zn oxides read 0.45 to 0.75, and no oxide of Hf or Zr could be checked. Other temperatures are nearly unchecked, and the cold values can be much lower still, as Si₃N₄'s was at 100 K.", "at_300_k_w_per_m_k": 0.876, "along_x_y_and_z_at_300_k_w_per_m_k": [0.956, 0.934, 0.738], "by_temperature_w_per_m_k": {"100 K": 0.44, "150 K": 0.607, "200 K": 0.724, "250 K": 0.81, "300 K": 0.876, "400 K": 0.968, "500 K": 1.03, "600 K": 1.06}}, "dielectric_response": {"method": "Perturbation theory in r²SCAN+rVV10 by our DFT code, on a shifted 2×2×2 mesh, with the ions' part from the harmonic modes at Γ. One soft mode can dominate that part in a cell.", "known_error": "These weren't themselves checked against measurements. In 356 oxide cells both constants were a median 2% above those of a method in VASP, whose static constant erred by about 25% against measured oxides. That one was 1.6 to 1.8 times too high for five of nine films with much La or Zr, and only 0.4 to 0.6 of the four highest measured constants, those of Nb₂O₅, SrTa₂O₆, LaLuO₃ and a bismuth borate.", "electronic_dielectric_constant": 2.1, "static_dielectric_constant": 3.59, "mean_born_charges_e": {"B": 2.19, "O": -1.58, "Si": 3.17}}, "run_times": ["r²SCAN+rVV10 relaxation, perturbation theory with a field and Allen–Feldman sums in our DFT code (101 atoms): 471 s on 16 vCPUs (AMD EPYC)."]}